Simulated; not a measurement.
{"formula": "Mg5ZnGa4", "space_group": "P4/mmm", "property": "plasma frequency and Fermi velocity", "method": {"name": "r²SCAN", "program": "The DFT code and BoltzTraP2 26.3.1", "known_error": "In our tests on 28 metals, its plasma frequencies missed the measured ones by 13% in the median and were mostly too high, most of all in the magnets Fe and FeSn, at 1.7 and 2.6 times the measured."}, "notes": ["BoltzTraP2 interpolated the bands from 13448 irreducible k-points. The sums over the Fermi surface are at 300 K, without spin–orbit coupling. The plasma frequency is Drude's, unscreened. All electrons are taken to have one mean free path λ, which isn't calculated. Correlations that make electrons heavier are left out."], "values": {"plasma_frequency_eV": 9.24, "rms_fermi_velocity_1e5_m_per_s": 13.8, "resistivity_times_mean_free_path_1e-16_ohm_m2": 8.31, "lowest_plasma_frequency_eV": 9.22, "highest_plasma_frequency_eV": 9.24, "resistivity_times_mean_free_path_along_best_axis_1e-16_ohm_m2": 8.16, "resistivity_times_mean_free_path_along_worst_axis_1e-16_ohm_m2": 8.38}, "structure": {"cell": {"a": 3.227, "c": 17.649}, "sites": [["Mg", "1a", 0, 0, 0], ["Mg", "2g", 0, 0, 0.2042], ["Mg", "2g", 0, 0, 0.4062], ["Zn", "1d", 0.5, 0.5, 0.5], ["Ga", "2h", 0.5, 0.5, 0.1021], ["Ga", "2h", 0.5, 0.5, 0.3055]], "relaxed_in": "r²SCAN", "starting_structure": "a calculated one from the Alexandria database"}, "ground_state": {"method": "r²SCAN", "program": "dft", "energy_above_hull_meV_per_atom": 63, "magnetic_order": "none"}, "notes_on_the_results": {"notes": ["The plasma frequency is 9.24 eV in the ab plane and 9.22 along c, with a root mean square of 9.24. On their own k-mesh, these sums have 0.32 states per eV and atom at the Fermi level.", "The resistivity times λ is 8.38 × 10⁻¹⁶ Ω m² in the ab plane and 8.16 along c, with a harmonic mean of 8.31."]}, "run_times": {"this_property": ["r²SCAN single point with band energies (10 atoms, 288 k-points, bands at 56 k-points): 15 s on 4 vCPUs (AMD EPYC).", "r²SCAN single point with band energies, 21 runs (10 atoms, 288 k-points): from 10 s (bands at 304 k-points) to 35 s (bands at 1,848 k-points) on 16 vCPUs (AMD EPYC), summing to 8.3 min.", "BoltzTraP2, band interpolation and Boltzmann transport, 5 runs (10 atoms, 9 bands): from 14 s (720 irreducible k-points) to 38 s (1,848 irreducible k-points) on 4 vCPUs (AMD EPYC), summing to 1.7 min.", "BoltzTraP2, band interpolation and Boltzmann transport, 2 runs (10 atoms, 9 bands): 2.3 min (4,965 irreducible k-points) and 17 min (13,448 irreducible k-points) on 32 vCPUs.", "Together these used 13 vCPU-hours."]}}